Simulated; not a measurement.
{"formula": "BaPb2O2Te", "space_group": "P2_1/m", "property": "band gap under pressure", "method": {"name": "r²SCAN+rVV10, from cells of slightly less and more volume with the shape and atoms relaxed, at 0 K", "program": "dft", "known_error": "In our tests of r²SCAN on nine mostly stiff crystals without moments, the gap's dE/d ln V was on average 1.0 eV from the measured one and its dE/dP 7 meV per GPa, though a soft crystal's error per GPa can be many times that."}, "notes": ["The slopes leave out spin–orbit coupling, which can change them.", "The remaining notes are on the crystal's structure and ground state.", "Without spin–orbit coupling, the gap in r²SCAN+rVV10 of a compound of Pb, Bi or Po can be far wider than the real one, as it is in PbTe and Bi₂Te₃.", "With spin–orbit coupling a gap in r²SCAN+rVV10 is usually too narrow, so it needn't be nearer the real one than the gap without."], "caution": "Some of these results are doubtful; see the notes after them.", "structure": {"cell": {"a": 7.208, "b": 6.157, "c": 7.301, "beta": 103.8}, "sites": [["Ba", "2e", 0.1696, 0.25, 0.435], ["Pb", "2e", 0.0929, 0.25, 0.9129], ["Pb", "2e", 0.6395, 0.25, 0.1919], ["O", "4f", 0.1306, 0.5039, 0.7144], ["Te", "2e", 0.6552, 0.25, 0.7606]], "relaxed_in": "r²SCAN+rVV10", "starting_structure": "a calculated one from the Alexandria database"}, "values": {"gap_slope_with_pressure_meV_per_GPa": -68.7, "gap_slope_with_log_volume_eV": 1.94, "least_direct_gap_slope_with_log_volume_eV": null, "hydrostatic_bulk_modulus_GPa": 28.2}, "ground_state": {"method": "r²SCAN+rVV10", "program": "dft", "energy_above_hull_meV_per_atom": 0, "band_gap_eV": 1.83, "band_gap_with_spin_orbit_eV": 1.63, "magnetic_order": "none"}, "notes_on_the_results": {"notes": ["With 2% less and more volume (steps of 0.02 in ln V), and the shape and atoms relaxed, the pressure changes by +0.60 and −0.53 GPa, which is a bulk modulus of 28.2 GPa. Each 1% of volume changes a by 0.60%, b by 0.08% and c by 0.43%, and the angles too.", "The r²SCAN+rVV10 gap changes by −37 meV when squeezed and by +40 meV when stretched, so dE/d ln V is 1.94 eV and dE/dP is −68.7 meV per GPa.", "The least direct gap changes by −9 meV when squeezed and by +18 meV when stretched. Those make no single slope. The squeezed side alone gives a dE/d ln V of 0.47 eV and the stretched side 0.90, and neither counts as a result."]}, "run_times": {"this_property": ["r²SCAN+rVV10 relaxation in a fixed cell, 9 runs (12 atoms, 120 k-points): from 7 s (2 steps) to 74 s (5 steps) on 16 vCPUs, summing to 3.2 min.", "r²SCAN+rVV10 single point with band energies, 3 runs (12 atoms, 36 k-points): from 5 s (bands at 53 k-points) to 16 s (bands at 54 k-points) on 16 vCPUs, summing to 32 s.", "Together these used 61 vCPU-minutes."]}}